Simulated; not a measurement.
{"formula": "Rb3CaCd2F9", "space_group": "P-3m1", "property": "relaxed structure and formation energy", "method": {"name": "r²SCAN", "program": "dft", "known_error": "On oxides and halides in our tests, it missed measured formation enthalpies by 0.07 eV per atom and volumes by 1% on average. Its competing phases and elements may have used any of our builds. Put on one zero, their energies agreed within 0.13 meV per atom in nine of ten, but about one magnetic run in fifty ended in another state."}, "notes": ["A learned potential took the relaxation's first steps, and DFT finished it. No distortion of lower symmetry was looked for, except any that an order of spins or orbitals brings, so the crystal may be unstable against one.", "The hull is built from a list of measured and predicted phases of these elements, in the same method. Most of those were relaxed by a learned potential and then loosely by DFT, which in a few left the potential's cell as it was.", "A label such as Rb1 counts that element's sites, in the structure's order.", "The formation energy is relative to bcc Rb, fcc Ca, hcp Cd and F₂ molecules.", "Our list of phases has no other structure of this formula, so none was compared.", "The gap of a halide in r²SCAN is typically 25 to 35% too narrow, by our tests."], "values": {"formation_energy_eV_per_atom": -3.049, "energy_above_hull_meV_per_atom": 0, "cohesive_energy_eV_per_atom": 4.01, "band_gap_eV": 5.04, "gap_is_direct": true, "least_direct_gap_eV": 5.04, "density_g_per_cm3": 4.42, "volume_Å3_per_atom": 17.34, "magnetic_order": "none", "dimensions_of_bonding": 3, "is_polar": false, "nearest_neighbours_Å": {"Cd–F": 2.21, "Ca–F": 2.22, "Rb–F": 3.09}, "neighbours": {"Rb1": "12 F (6 at 3.12 and 6 at 3.13 Å) [RbF₁₂ cuboctahedron]", "Rb2": "12 F (3 at 3.09, 6 at 3.13 and 3 at 3.17 Å) [RbF₁₂ cuboctahedron]", "Ca": "6 F at 2.22 Å [CaF₆ octahedron]", "Cd": "6 F (3 at 2.21 and 3 at 2.22 Å) [CdF₆ octahedron]", "F1": "2 Cd at 2.22 Å (180° apart) and 4 Rb (2 at 3.09 and 2 at 3.13 Å)", "F2": "1 Cd at 2.21 Å, 1 Ca at 2.22 Å and 4 Rb (1 at 3.12, 2 at 3.13 and 1 at 3.17 Å)"}, "shortest_distances_of_other_pairs_Å": {"Rb–Cd": 3.8, "Rb–Ca": 3.83}, "lowest_mixture_of_other_formulas": [{"formula": "Rb2CaCdF6", "space_group": "Fm-3m", "share_of_atoms": 0.667, "formation_energy_eV_per_atom": -3.217, "structure_is_from": "Alexandria"}, {"formula": "RbCdF3", "space_group": "Pm-3m", "share_of_atoms": 0.333, "formation_energy_eV_per_atom": -2.712, "structure_is_from": "the Materials Project"}], "energy_above_that_mixture_meV_per_atom": 0}, "structure": {"cell": {"a": 6.258, "c": 7.669}, "sites": [["Rb", "1a", 0, 0, 0], ["Rb", "2d", "1/3", "2/3", 0.3276], ["Ca", "1b", 0, 0, 0.5], ["Cd", "2d", "1/3", "2/3", 0.8326], ["F", "3e", 0.5, 0, 0], ["F", "6i", 0.1666, 0.8334, 0.6676]], "relaxed_in": "r²SCAN", "before_relaxation": {"source": "a calculated one from the Alexandria database", "space_group": "P-3m1", "cell": {"a": 6.368, "c": 7.804}, "sites": [["Rb", "1a", 0, 0, 0], ["Rb", "2d", "1/3", "2/3", 0.3271], ["Ca", "1b", 0, 0, 0.5], ["Cd", "2d", "1/3", "2/3", 0.8317], ["F", "3e", 0.5, 0, 0], ["F", "6i", 0.1662, 0.8338, 0.6668]]}}, "notes_on_the_results": {"notes": ["Through its 6 F, Ca shares corners with 6 Cd. Through its 6 F, Cd shares corners with 3 Ca and 3 Cd (Cd–F–Cd 180°). That count leaves out Rb.", "The relaxed crystal is itself among the listed phases, one from Alexandria.", "No moments survive from a start with parallel spins.", "The band gap is direct, at Γ. The valence bands are as high at L, to within 0.01 eV."]}, "run_times": {"relaxation_and_ground_state": ["The learned potential PET-MAD, first guess at the structure, which DFT may not use (15 atoms): 15 s on 4 vCPUs (AMD EPYC).", "r²SCAN single point, 2 runs (15 atoms): 7 s (36 k-points, spin-polarised) and 9 s (144 k-points) on 4 vCPUs (AMD EPYC).", "r²SCAN relaxation (15 atoms, 36 k-points, 4 steps): 7 s on 4 vCPUs (AMD EPYC).", "r²SCAN single point with band energies, 2 runs (15 atoms, 36 k-points): 5 s (bands at 13 k-points) and 11 s (bands at 38 k-points) on 4 vCPUs (AMD EPYC).", "Together these used 3.6 vCPU-minutes."]}}